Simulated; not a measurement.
{"formula": "Sr2MgH6", "space_group": "P-3m1", "property": "point defect", "of": {"defect": "Sr on Mg's site"}, "method": {"name": "r²SCAN supercell at one k-point, searched from several starting structures in PBEsol, corrected for its size, and set against HSE06's band edges", "program": "VASP 6.6.1, with our DFT code for the band edges and the permittivity, and pydefect 0.10.1 for the correction"}, "notes": ["Charges from +2 to −2 were calculated, in a supercell of 54 atoms whose images lie 9.5 Å apart. There, at one mean-value k-point, away from Γ, VASP relaxed 20 defect structures with PBEsol, and then, with r²SCAN, the best at each charge that the defect held. A relaxation stops, often at its first step in the second functional, once it is predicted to gain under 4 meV more in the first or 8 meV in the second, and that gain is counted. One that runs out of steps may have up to 50 meV left. The size correction (after Kumagai and Oba) uses a static permittivity of 11.9 to 17.2 by axis.", "An electron that might trap itself beside it wasn't sought. This Sr has no valence electron left to give once the defect's charge is 0, so at +2 the further holes are on the host's atoms. Only the nearest neighbours are listed, so longer bonds may be left out.", "The remaining notes are on the crystal's structure and ground state.", "The gap in r²SCAN is typically 20 to 30% too narrow, by our tests."], "caution": "Some of these results are doubtful; see the notes after them.", "structure": {"cell": {"a": 5.471, "c": 4.187}, "sites": [["Sr", "2d", "1/3", "2/3", 0.2636], ["Mg", "1a", 0, 0, 0], ["H", "6i", 0.1767, 0.8233, 0.7652]], "relaxed_in": "r²SCAN", "starting_structure": "a calculated one from the Materials Project"}, "values": {"stable_charges": null, "transition_levels": null, "formation_energy_with_fermi_level_at_valence_band_top_eV": null, "formation_energy_with_fermi_level_in_mid_gap_eV": null}, "ground_state": {"method": "r²SCAN", "program": "our DFT code", "energy_above_hull_meV_per_atom": 5, "magnetic_order": "none"}, "notes_on_the_results": {"notes": ["The band edges are HSE06's, by our DFT code, 3.7 eV apart. Aligned by the mean electrostatic potential, HSE06's valence-band top lies 0.38 eV below r²SCAN's, and its conduction-band bottom 0.06 eV above r²SCAN's, whose gap is 3.28 eV with the supercell's settings. Unless it is said below, a deep level stays put while those edges move, so its depth changes by that edge's shift.", "The defect's levels aren't settled, since the search for a trapped hole found only one that has at most a quarter of its orbital on any one atom, and whose depth this method can't give. Such a carrier can still be a small polaron that one atom shares with its neighbours. By r²SCAN or r²SCAN+rVV10, with the self-interaction taken out, most that we examined had over two thirds of their orbital on seven atoms.", "What follows is what came out all the same, and none of it is settled. As the Fermi level rises through the gap, the defect's charge goes from +2 to 0. (+2/0) lies 1.39 eV above the valence-band top and 2.33 eV below the conduction-band bottom. It takes more than one electron at once, and there the charge +1 lies at most 1.39 eV higher (which is what a free hole adds to the charge of 0), so the size of any negative U isn't known.", "At a charge of 0, it has 9 H at 2.20 to 2.62 Å, where Mg had 6 H at 1.94 Å, and lies 0.8 Å off the site, and 3 H atoms have moved 0.7 Å away from the defect's site. At a charge of +2, it has 10 H at 2.21 to 2.64 Å, where Mg had 6 H at 1.94 Å, and lies 1.0 Å off the site, and one H atom has moved 2.5 Å off its site, and two H have formed a bond of 0.79 Å.", "Formation energy, not settled: 1.53 eV with the Fermi level in mid-gap (−1.25 eV at the valence-band top and 1.53 eV at the conduction-band bottom), with chemical potentials, counted from the elements at 0 K, of −1.05 eV for Sr and 0.00 eV for Mg, in equilibrium with elemental Mg, solid SrH₂ from the Materials Project and solid SrMgH₄ from the Materials Project. By these energies the crystal can't form from H₂ at 1000 K and 1 bar (−0.71 eV for H), so, of the growths that its competing phases allow, the one that needs the least of that gas is taken, whether or not it is the best. Where the energy is below zero, the defect would form until it had moved the Fermi level. These energies put the crystal 5 meV per atom above its competing phases of other formulas, which is within the functional's error, so it is taken as level with them, which narrows the chemical potentials' range or fixes them.", "These further numbers aren't settled. At a charge of +1 the search for a trapped hole found one that is bound by 0.73 eV, but only 22% of it lies on its leading atom. The distortion that traps the hole costs 1.92 eV, so that its light would peak at 1.08 eV."], "on_the_method": {"known_error": "This sort of defect wasn't checked systematically, but donors' levels deeper than 0.1 eV were 0.4 eV from measured ones on average, and anion vacancies' 0.6 eV; formation energies were 0.5 eV off for Schottky and Frenkel pairs, nearly all in halides, and a like calculation of neutral oxygen vacancies was 0.8 eV off."}}, "run_times": {"this_property": ["Our DFT code, r²SCAN single point (9 atoms, 150 k-points): 7 s on 4 vCPUs (Intel Xeon).", "Our DFT code, HSE06 single point with band energies (9 atoms, 60 k-points, bands at 2 k-points): 7 s on 16 vCPUs (Intel Xeon).", "Our DFT code, r²SCAN single point with band energies (9 atoms, 189 k-points, bands at 4 k-points): 6 s on 4 vCPUs (Intel Xeon).", "Our DFT code, r²SCAN DFPT Γ-point phonons, permittivity and Born charges with their ground state (9 atoms, 150 k-points, further k-points of its own for the field's response): 10 s on 16 vCPUs (AMD EPYC).", "pydefect, finite-size charge corrections, 46 runs: 2 to 4 s each on 4 vCPUs (AMD EPYC), summing to 2.3 min.", "Its runs, timed or not, include those on the perfect crystal, and any on an element, but not those behind its hull of competing phases."]}}